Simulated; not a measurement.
{"formula": "WB2", "space_group": "R-3m", "property": "relaxed structure and formation energy", "method": {"name": "r²SCAN", "program": "our DFT code", "known_error": "On alloys and other crystals with few anions or none in our tests, it missed measured formation enthalpies by 0.05 eV per atom and volumes by 1.5% on average. Its competing phases and elements may have used any of our builds. Put on one zero, their energies agreed within 0.13 meV per atom in nine of ten, but about one magnetic run in fifty ended in another state."}, "notes": ["A learned potential took the relaxation's first steps, and DFT finished it. No distortion of lower symmetry was looked for, except any that an order of spins or orbitals brings, so the crystal may be unstable against one.", "The values with spin–orbit coupling rest on a further run, with no atom moved. All the others leave it out. In our tests on six compounds, our DFT code and VASP differed by 0.01 eV per atom on average in the coupling's effect on the formation energy.", "The hull is built from a list of measured and predicted phases of these elements, in the same method. Most of those were relaxed by a learned potential and then loosely by DFT, which in a few left the potential's cell as it was.", "In our tests the cohesive energies of 22 transition metals missed by 0.4 eV per atom on average, and a compound carries its elements' errors in proportion.", "The states at the Fermi level are averaged over about 0.1 eV.", "A label such as B1 counts that element's sites, in the structure's order.", "The formation energy is relative to bcc W and α-rhombohedral B."], "values": {"formation_energy_eV_per_atom": -0.34, "energy_above_hull_meV_per_atom": 28, "cohesive_energy_eV_per_atom": 7.12, "band_gap_eV": 0.0, "states_at_fermi_level_per_eV_per_atom": 0.3, "unenhanced_sommerfeld_coefficient_mJ_per_K2_per_mol_of_atoms": 0.72, "density_g_per_cm3": 12.46, "volume_Å3_per_atom": 9.13, "magnetic_order": "none", "formation_energy_with_spin_orbit_eV_per_atom": -0.316, "band_gap_with_spin_orbit_eV": 0.0, "states_at_fermi_level_with_spin_orbit_per_eV_per_atom": 0.31, "dimensions_of_bonding": 3, "is_polar": false, "nearest_neighbours_Å": {"B–B": 1.74, "W–B": 2.21}, "neighbours": {"W": "10 B at 2.21 to 2.38 Å and 7 W (6 at 3.01 and 1 at 3.19 Å)", "B1": "3 B at 1.85 Å and 4 W (1 at 2.21 and 3 at 2.35 Å)", "B2": "3 B at 1.74 Å and 6 W (3 at 2.34 and 3 at 2.38 Å)"}, "lowest_mixture_of_other_formulas": [{"formula": "WB3", "space_group": "R-3m", "share_of_atoms": 0.667, "formation_energy_eV_per_atom": -0.312, "structure_is_by_analogy": true}, {"formula": "WB", "space_group": "I4_1/amd", "share_of_atoms": 0.333, "formation_energy_eV_per_atom": -0.379, "structure_is_from": "the Materials Project"}], "energy_above_that_mixture_meV_per_atom": -5}, "measured": ["Measured on WB2 (P63/mmc): band gap 0 eV (metallic, no gap).", "Measured on WB2 (hexagonal): density 12.75 g/cm³.", "Measured on B2W (P6/mmm): volume 8.03 Å³/atom (diffraction)."], "structure": {"cell": {"a": 3.009, "c": 20.951}, "sites": [["W", "6c", 0, 0, 0.0761], ["B", "6c", 0, 0, 0.1818], ["B", "6c", 0, 0, 0.332]], "relaxed_in": "r²SCAN", "before_relaxation": {"source": "a calculated one from the Alexandria database", "space_group": "R-3m", "cell": {"a": 3.022, "c": 21.111}, "sites": [["W", "6c", 0, 0, 0.0765], ["B", "6c", 0, 0, 0.1818], ["B", "6c", 0, 0, 0.332]]}}, "notes_on_the_results": {"notes": ["The crystal lies 28 meV per atom above another structure of this formula, one from our own calculations in space group P6_3/mmc. That structure has a formation energy of −0.367 eV per atom and 9.5 Å³ per atom, and is listed with 6 atoms in its primitive cell. On its own mesh of k-points, that structure's gap is zero in r²SCAN.", "Another structure of this formula, a measured one (COD 1510852) in space group P6_3/mmc, lies 6 meV per atom above the crystal.", "The relaxed crystal is itself among the listed phases, one built by analogy with a form of MoB₂.", "No lower state came from starting with parallel spins."]}, "run_times": {"relaxation_and_ground_state": ["The learned potential PET-MAD, first guess at the structure, which DFT may not use (6 atoms): 10 s on 4 vCPUs (Intel Xeon).", "Our DFT code, r²SCAN single point, 5 runs (6 atoms): from 5 s (722 k-points, light settings) to 9 s (2,000 k-points) on 4 vCPUs (AMD EPYC), summing to 37 s.", "Our DFT code, r²SCAN relaxation (6 atoms, 784 k-points, 6 steps): 11 s on 4 vCPUs (AMD EPYC).", "Our DFT code, r²SCAN single point with band energies (6 atoms, 1,024 k-points, bands at 438 k-points): 10 s on 4 vCPUs (AMD EPYC).", "Our DFT code, r²SCAN single point with density of states (6 atoms, 432 k-points, 3,456-point k-mesh for the density of states): 9 s on 4 vCPUs (AMD EPYC).", "Our DFT code, r²SCAN+SOC single point with density of states (6 atoms, 432 k-points, 3,456-point k-mesh for the density of states): 11 s on 16 vCPUs (AMD EPYC).", "Together these used 8.1 vCPU-minutes."]}}